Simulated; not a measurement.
{"formula": "Na2CoGeO4", "space_group": "Pmn2_1", "property": "relaxed structure and formation energy", "method": {"name": "r²SCAN+U (U = 2.3 eV on Co)", "program": "dft", "known_error": "On oxides and halides with a U in our tests, it missed measured formation enthalpies by 0.03 eV per atom and volumes by 1% on average. Its competing phases and elements may have used any of our builds. Put on one zero, their energies agreed within 0.13 meV per atom in nine of ten, but about one magnetic run in fifty ended in another state."}, "notes": ["A learned potential took the relaxation's first steps, and DFT finished it. No distortion of lower symmetry was looked for, except any that an order of spins or orbitals brings, so the crystal may be unstable against one.", "The hull is built from a list of measured and predicted phases of these elements, in the same method. Most of those were relaxed by a learned potential and then loosely by DFT, which in a few left the potential's cell as it was.", "The energies of the metals with a U, and of O₂, F₂ and Cl₂, each have a shift that is fitted to measured formation enthalpies.", "A label such as O1 counts that element's sites, in the structure's order.", "The formation energy is relative to bcc Na, Co's fitted energy, diamond Ge and O₂'s fitted energy.", "A real form can lie above another if it is made at high pressure or temperature. DFT can also misrank two forms, as r²SCAN puts rutile above anatase, and hcp Co above bcc.", "Its gap is called direct or indirect in the zone of the magnetic cell, which is twice as large as the crystal's primitive cell and folds its bands.", "In our tests on oxides, the gap in r²SCAN with a U missed measured ones by 0.5 eV on average, and was about as often too wide as too narrow.", "r²SCAN+U can choose the wrong magnetic order, or give one to a crystal that really has none."], "caution": "Some of these results are doubtful; see the notes after them.", "structure": {"cell": {"a": 6.395, "b": 6.217, "c": 5.347}, "sites": [["Na", "4b", 0.2466, 0.1638, 0], ["Co", "2a", 0, 0.353, 0.491], ["Ge", "2a", 0, 0.655, 0.9861], ["O", "2a", 0, 0.3991, 0.1241], ["O", "2a", 0, 0.6313, 0.6589], ["O", "4b", 0.2285, 0.8018, 0.0692]], "relaxed_in": "r²SCAN+U (U = 2.3 eV on Co)", "before_relaxation": {"source": "a calculated one from the Materials Project", "space_group": "Pmn2_1", "cell": {"a": 6.475, "b": 6.256, "c": 5.463}, "sites": [["Na", "4b", 0.2491, 0.1655, 0], ["Co", "2a", 0, 0.3518, 0.4941], ["Ge", "2a", 0, 0.652, 0.9906], ["O", "2a", 0, 0.3961, 0.1318], ["O", "2a", 0, 0.627, 0.666], ["O", "4b", 0.2286, 0.8008, 0.0724]]}}, "values": {"formation_energy_eV_per_atom": -1.81, "energy_above_hull_meV_per_atom": 28, "band_gap_eV": 2.27, "gap_is_direct": true, "least_direct_gap_eV": 2.27, "density_g_per_cm3": 3.77, "volume_Å3_per_atom": 13.29, "magnetic_order": "antiferromagnetic", "kind_of_order_is_decided_in_this_method": true, "net_moment_μB_per_formula_unit": 0.0, "dimensions_of_bonding": 3, "is_polar": true, "nearest_neighbours_Å": {"Ge–O": 1.75, "Co–O": 1.95, "Na–O": 2.23}, "neighbours": {"Na": "4 O at 2.23 to 2.32 Å [NaO₄ tetrahedron, angles 91 to 124°; 1 more O at 3.06 Å]", "Co": "4 O (1 at 1.95, 1 at 1.98 and 2 at 2.03 Å) [CoO₄ tetrahedron, angles 106 to 118°]", "Ge": "4 O (1 at 1.75, 1 at 1.76 and 2 at 1.78 Å) [GeO₄ tetrahedron]", "O1": "1 Ge at 1.75 Å, 1 Co at 1.98 Å (Ge–O–Co 123°) and 2 Na at 2.25 Å", "O2": "1 Ge at 1.76 Å, 1 Co at 1.95 Å (Ge–O–Co 122°) and 2 Na at 2.23 Å", "O3": "1 Ge at 1.78 Å, 1 Co at 2.03 Å (Ge–O–Co 114°) and 2 Na at 2.28 and 2.32 Å"}, "shortest_distances_of_other_pairs_Å": {"Na–Na": 3.15, "Co–Ge": 3.2, "Na–Ge": 3.26, "Na–Co": 3.28}, "lowest_mixture_of_other_formulas": [{"formula": "Na2GeO3", "space_group": "Cmc2_1", "share_of_atoms": 0.75, "formation_energy_eV_per_atom": -2.022, "structure_is_from": "the Materials Project"}, {"formula": "CoO", "space_group": "P6_3mc", "share_of_atoms": 0.25, "formation_energy_eV_per_atom": -1.233, "structure_is_from": "the Materials Project"}], "energy_above_that_mixture_meV_per_atom": 15}, "measured": ["Measured on Na2CoGeO4 (Pc): volume 13.38 Å³/atom (diffraction)."], "notes_on_the_results": {"notes": ["Through its 4 O, Na shares corners with 4 Na (Na–O–Na 89 to 94°), 4 Co and 4 Ge. Through its 4 O, Co shares corners with 8 Na and 4 Ge. Through its 4 O, Ge shares corners with 8 Na and 4 Co.", "The crystal lies 28 meV per atom above another structure of this formula, a measured one (COD 1530341) in space group Pc. That structure has a formation energy of −1.839 eV per atom and 13.4 Å³ per atom, and is listed with 16 atoms in its primitive cell. On its own mesh of k-points, that structure's gap is 2.3 eV in r²SCAN+U (a full calculation may find another magnetic order, and a gap that differs by about 1 eV).", "The CoO in the mixture lies 4 meV per atom below its usual form, which is in space group Fm-3m (COD 1533087).", "The relaxed crystal is itself among the listed phases, one from the Materials Project, and the Materials Project or the COD lists a sample in its space group.", "Occupations of the d shells' natural orbitals, out of 1 for each spin, with U = 2.3 eV on Co: Co, majority 1.00 × 2, 0.99 × 3 and minority 1.00, 0.99, 0.10 × 2, 0.08.", "The electrons with a U may settle in several states, and this is the lowest that a search found in this cell."]}, "run_times": {"relaxation_and_ground_state": ["r²SCAN+U single point, 9 runs (spin-polarised): from 9 s (16 atoms, 48 k-points) to 20 s (16 atoms, 180 k-points) on 16 vCPUs (AMD EPYC), summing to 2.1 min.", "r²SCAN+U single point, 13 runs: from 12 s (16 atoms, 48 k-points, light settings) to 2.7 min (16 atoms, 180 k-points, spin-polarised) on 4 vCPUs, summing to 8.8 min.", "r²SCAN+U search for the lowest filling of the orbitals, 2 runs (spin-polarised, light settings): 55 s (16 atoms, 3×3×3 k-mesh) and 2.0 min (32 atoms, 8 k-points) on 4 vCPUs.", "r²SCAN+U relaxation (16 atoms, 48 k-points, spin-polarised, 5 steps): 33 s on 4 vCPUs (Intel Xeon 6975P-C).", "r²SCAN+U single point with band energies, 2 runs (32 atoms, 90 k-points, spin-polarised): 4 s (bands at 5 k-points) and 6 s (bands at 72 k-points) on one H100 GPU.", "Together these used 82 vCPU-minutes and 10 s of an H100."]}}